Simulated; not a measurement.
{"formula": "Ca2CoSi2O7", "space_group": "P-42_1m", "property": "surface energy and band edges", "of": {"face": "(1 1 0)", "terminations": ["SiO, with 2 O at 0.62 Å beneath it as cut", "Ca, with 2 O at 0.59 Å beneath it as cut"]}, "method": {"name": "r²SCAN+U (U = 2.3 eV on Co) on a slab, with HSE06 for the band edges that are marked so", "program": "dft", "known_error": "Magnets with a gap are untested, and on ten faces of other crystals ionisation energies were on average 0.8 eV too low in r²SCAN and 0.4 eV off in HSE06, and up to 1.7 and 1.1 too low. No slab in those tests had a U."}, "notes": ["Those differ slightly, which adds to the error of any difference between the runs, and can by itself fail a check.", "The slab was started in the crystal's magnetic order, and no other was tried at the face.", "The band edges are the crystal's own, and leave out the face's states in the gap, which either side may hold.", "The moments are sizes, for each element's outermost atoms, however deep those lie. Each is within a sphere whose radius is about 0.4 of its atom's shortest bond, so a change in that bond at the face changes the value by that alone.", "The cut isn't flat, but goes round some atoms.", "The cut breaks 12.6 Ca–O (2.39 to 2.75 Å), 3.6 Co–O (1.95 Å) and 1.8 Si–O (1.66 Å) bonds per nm², for the two new faces together.", "The slab's two sides differ, so its energy and stress are their means, and any pair of numbers is in the order of the terminations.", "In the slab's middle, the orbitals that have a U started from the crystal's own filling. Near its faces they went on from a thinner slab's, which had started from that too. The free atoms were slightly shaken. The outer ions' other fillings weren't searched, and one may lie lower.", "The slab is bare and stoichiometric. A learned potential (PET-OMat) chose its cut and starting positions, from which r²SCAN+U relaxed it, with its middle held. A reconstruction may have been missed.", "The remaining notes are on the crystal's structure and ground state.", "In our tests on oxides, the gap in r²SCAN with a U missed measured ones by 0.5 eV on average, and was about as often too wide as too narrow.", "r²SCAN+U can choose the wrong magnetic order, or give one to a crystal that really has none."], "caution": "Some of these results are doubtful; see the notes after them.", "structure": {"cell": {"a": 7.832, "c": 5.004}, "sites": [["Ca", "4e", 0.1692, 0.6692, 0.4992], ["Co", "2a", 0, 0, 0], ["Si", "4e", 0.3592, 0.8592, 0.0699], ["O", "2c", 0, 0.5, 0.8149], ["O", "4e", 0.3571, 0.8571, 0.7507], ["O", "8f", 0.0817, 0.1863, 0.7755]], "relaxed_in": "r²SCAN+U (U = 2.3 eV on Co)", "starting_structure": "a calculated one from the Materials Project", "slab": {"atoms": 72, "thickness_A": 16.6, "surface_cell": {"a": 5.0, "b": 11.08, "gamma": 90.0}}}, "values": {"mean_surface_energy_J_per_m2": 1.24, "ionisation_energy_eV": [5.34, 5.15], "electron_affinity_eV": [1.67, 1.48], "ionisation_energy_hse06_eV": [5.76, 5.64], "electron_affinity_hse06_eV": [1.29, 1.16], "filled_surface_states_above_valence_top_eV": 0.17, "empty_surface_states_below_conduction_bottom_eV": 0.97, "mean_tensile_surface_stress_averaged_over_directions_N_per_m": -0.2, "outer_atoms_move_out_from_slab_middle_A": [{"Si": -0.24, "O": -0.18}, {"Ca": -0.52}], "moment_within_spheres_of_topmost_atoms_μB": [{"Co": 2.39}, {"Co": 2.49}], "their_moment_within_spheres_in_the_crystal_μB": [{"Co": 2.5}, {"Co": 2.5}]}, "ground_state": {"method": "r²SCAN+U", "program": "dft", "energy_above_hull_meV_per_atom": 15, "magnetic_order": "antiferromagnetic"}, "notes_on_the_results": {"notes": ["In HSE06 the crystal and the slab may have their open shells in different states, so its band edges are less sure.", "The surface stress isn't converged with thickness: a thinner slab gives 0.0 N/m.", "Another cut of this face gives 1.16 J/m²."]}, "run_times": {"this_property": ["The learned potential PET-OMat, first guess at the structure, which DFT may not use (24 atoms): 10 s on 4 vCPUs (Intel Xeon).", "The learned potential PET-OMat, screening and relaxations of candidate slabs, 4 runs: from 4.5 min (at most 96 atoms, 1 face) to 11 min (at most 96 atoms, 8 faces) on 16 vCPUs, summing to 28 min.", "r²SCAN+U relaxation in a fixed cell, 10 runs (spin-polarised): from 31 s (24 atoms, 40 k-points, 6 steps) to 8.3 min (72 atoms, 6 k-points, cell with vacuum, 19 steps) on 16 vCPUs (AMD EPYC), summing to 31 min.", "r²SCAN+U single point, 3 runs (24 atoms, spin-polarised): from 51 s (40 k-points) to 58 s (48 k-points) on 4 vCPUs (AMD EPYC), summing to 2.7 min.", "r²SCAN+U single point, 12 runs (spin-polarised): from 32 s (48 atoms, 6 k-points, cell with vacuum) to 2.8 min (144 atoms, 4 k-points, cell with vacuum) on 16 vCPUs (AMD EPYC), summing to 16 min.", "r²SCAN+U single point with band energies, 3 runs (spin-polarised, cell with vacuum): from 2.8 min (72 atoms, 8 k-points, bands at 22 k-points) to 8.4 min (144 atoms, 4 k-points, bands at 14 k-points) on 16 vCPUs (AMD EPYC), summing to 16 min.", "r²SCAN+U single point with band energies, 2 runs (24 atoms, bands at 1 k-point, spin-polarised): 20 s (16 k-points) and 29 s (36 k-points) on 4 vCPUs (AMD EPYC).", "HSE06 single point (24 atoms, 16 k-points, spin-polarised): 34 s on 16 vCPUs (AMD EPYC).", "HSE06 single point, 2 runs (48 atoms, 6 k-points, spin-polarised, cell with vacuum): 79 min to 2.7 h each on 16 vCPUs (AMD EPYC).", "r²SCAN+U relaxation in a fixed cell, with its SCF unconverged (96 atoms, 4 k-points, spin-polarised, cell with vacuum): 17 min on 16 vCPUs (AMD EPYC).", "r²SCAN+U relaxation in a fixed cell (96 atoms, 4 k-points, spin-polarised, cell with vacuum, 6 steps): 57 min on 32 vCPUs (AMD EPYC).", "HSE06 single point, unfinished (96 atoms, 4 k-points, spin-polarised, cell with vacuum): 5.0 h on 32 vCPUs (AMD EPYC).", "Together these used 284 vCPU-hours.", "These runs were for 4 cuts of its faces together."]}}